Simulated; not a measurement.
{"material": "amorphous Ga₈Se₉₂", "family": "selector and phase-change alloys", "design": {"base": "Se", "second": "Ga", "second_percent": 8, "third": null, "third_percent": 0, "fourth": null, "fourth_percent": 0}, "nominal_atomic_percent": {"Ga": 8.0, "Se": 92.0}, "method": "One cell of this glass, which learned potentials quenched from the melt and DFT then relaxed. One cell's values scatter about the glass's. The melts were cooled under a load, which was chosen to bring six trial glasses near their measured densities. So fast a quench leaves more disorder than a real glass has, and the composition may really crystallise or unmix. VASP then calculated the cells in r²SCAN+rVV10 at one k-point, without spin. A cell counts as relaxed if no force is over 0.15 eV/Å. A learned potential proposes how the ions follow a strain or a field, and directions in which it slides are pinned. That can leave one cell's modulus a fifth too high. The moduli are Voigt's averages, an upper bound. Neighbours are counted within 0.4 Å of the sum of their covalent radii but not across four-membered rings, and their means are over the atoms. The mean bond length averages each kind of bond's median. The formation energy is from the elements' crystals and molecules, whose runs had their own cutoff and k-meshes, with no correction. The electrons' responses are plain r²SCAN's. The spectrum is of independent electrons on a finer mesh, with the empty bands raised by HSE06's shift. Tauc's line is fitted where α is 100,000 to 400,000 per cm. The index is at 1550 nm, from that spectrum alone. The index leaves out the defects' absorption, below the Tauc gap or under 0.25 eV in r²SCAN. A nearly gapless cell's index can be a fifth from the others'.", "check_against_measurements": {"summary": "Against measurements on chalcogenide films and glasses, this method's mean error, and its root-mean-square error in a change, were: density 3% low and 4% (32 cases, and 1 with no value); Young's modulus 14% low and 20% (32 cases); index 7% high and 11% (18 cases); dielectric constant κ 4% high and 24% (8 cases, and 2 with no value); Tauc gap 22% low and 29% (27 cases). Over amorphous materials of all sorts, they were 1% high and 2% for 50 bond lengths, and 1% high and 13% for 53 coordination numbers. Between like materials the Tauc gap did no better than predicting no change. There were too few cases to judge dielectric constant κ. No formation energy or thermal conductivity was compared.", "properties": {"density": {"bar": "met", "least_change_taken_as_resolved": "10%"}, "Young's modulus": {"bar": "missed, with an error in a change of 20%, against a bar of 13% and 44% for predicting no change", "least_change_taken_as_resolved": "22%"}, "refractive index": {"bar": "missed, with an error in a change of 11%, against a bar of 3.5% and 22% for predicting no change", "least_change_taken_as_resolved": "13%"}, "mean bond length": {"bar": "missed, with an error in a change of 2.7% among films, against a bar of 2% and 22% for predicting no change", "least_change_taken_as_resolved": "4%"}, "mean coordination number": {"bar": "missed, with an error in a change of 13% (15% among films), against a bar of 10% and 69% for predicting no change", "least_change_taken_as_resolved": "17%"}}, "failed": {"Tauc gap, between like materials": "an error in a change of 29%, against a bar of 9% and 24% for predicting no change"}}, "atoms_in_the_cell": {"Ga": 8, "Se": 92}, "density_g_per_cm3": 4.288, "youngs_modulus_gpa": 15.865, "mean_coordination": 2.2, "mean_bond_length_angstrom": 2.373, "formation_energy_ev_per_atom": -0.027, "bulk_modulus_gpa": 11.844, "shear_modulus_gpa": 6.213, "failures": [], "structure_from_the_learned_potential": {"cubic_cell_side_angstrom": 14.435, "positions_angstrom": {"Ga": [[9.375, 2.448, 0.506], [13.902, 3.478, 5.274], [8.422, 13.515, 13.65], [6.176, 1.358, 2.152], [8.953, 13.439, 2.709], [11.336, 4.772, 2.589], [9.009, 2.329, 4.307], [10.671, 4.332, 6.14]], "Se": [[2.286, 10.79, 8.55], [3.308, 14.2, 7.604], [9.546, 5.268, 8.077], [13.164, 9.828, 4.596], [12.808, 5.331, 6.197], [13.153, 8.24, 13.891], [7.04, 12.685, 5.894], [10.133, 11.501, 2.039], [8.68, 9.744, 11.099], [11.956, 8.943, 6.392], [1.757, 8.722, 11.929], [4.582, 13.152, 12.3], [7.275, 12.64, 11.777], [10.085, 1.156, 2.428], [7.008, 13.64, 1.278], [9.637, 11.451, 14.181], [1.448, 4.828, 4.805], [6.004, 7.222, 4.52], [9.574, 1.061, 13.03], [12.216, 13.405, 13.672], [3.03, 11.928, 4.607], [6.464, 9.248, 10.722], [11.284, 11.666, 9.869], [8.014, 3.544, 11.559], [5.164, 0.819, 13.065], [0.955, 2.71, 9.597], [14.423, 4.891, 0.261], [14.329, 1.36, 6.369], [9.134, 13.307, 5.097], [13.479, 1.897, 8.477], [2.637, 14.108, 5.327], [12.817, 2.824, 3.149], [10.456, 1.962, 6.151], [3.246, 7.462, 0.602], [7.104, 0.103, 9.775], [6.911, 3.085, 0.513], [3.797, 1.056, 1.935], [6.807, 5.809, 6.188], [8.329, 9.448, 6.904], [3.583, 3.35, 2.246], [12.486, 6.849, 2.947], [6.802, 5.571, 11.475], [9.874, 8.252, 5.603], [6.897, 10.409, 5.27], [4.726, 2.473, 11.469], [9.676, 7.869, 9.833], [5.056, 12.007, 3.409], [13.411, 12.215, 8.946], [13.29, 13.43, 3.632], [3.51, 7.37, 11.218], [2.339, 5.294, 11.801], [10.577, 4.474, 0.372], [3.734, 7.313, 5.384], [11.571, 8.12, 1.166], [14.107, 3.641, 12.578], [6.531, 10.372, 0.49], [11.888, 8.175, 10.369], [2.344, 6.021, 8.461], [2.619, 9.48, 14.022], [9.91, 12.778, 8.365], [0.629, 1.605, 13.099], [13.458, 11.597, 0.437], [12.554, 6.753, 12.174], [0.385, 3.322, 1.825], [1.594, 4.025, 7.621], [13.254, 0.815, 0.046], [6.661, 1.954, 4.365], [3.384, 3.539, 4.589], [11.01, 3.992, 9.434], [4.372, 11.101, 1.279], [6.527, 5.087, 1.879], [10.185, 4.431, 11.546], [4.467, 10.271, 7.597], [1.018, 12.041, 11.583], [9.389, 0.334, 9.491], [3.652, 3.957, 13.078], [0.318, 12.773, 1.864], [1.627, 7.164, 2.228], [9.426, 4.779, 4.072], [6.594, 7.161, 8.132], [6.482, 8.194, 14.046], [14.382, 13.799, 10.292], [6.785, 1.343, 7.61], [13.886, 11.958, 5.312], [5.543, 5.506, 9.524], [7.841, 6.732, 0.911], [2.224, 12.997, 13.256], [2.525, 8.578, 3.916], [4.537, 1.768, 7.77], [5.888, 11.076, 9.179], [0.467, 7.452, 8.774], [1.002, 9.251, 7.375]]}}, "structure_relaxed_by_dft": {"cubic_cell_side_angstrom": 14.47, "positions_angstrom": {"Ga": [[9.364, 2.465, 0.546], [13.635, 3.327, 5.355], [8.357, 13.522, 13.813], [6.114, 1.367, 2.034], [8.935, 13.448, 2.758], [11.308, 4.762, 2.539], [8.844, 2.35, 4.244], [10.5, 4.323, 6.034]], "Se": [[2.246, 10.707, 8.567], [3.415, 14.137, 7.596], [9.376, 5.031, 8.145], [13.104, 10.023, 4.449], [12.664, 5.281, 6.247], [13.345, 8.173, 14.02], [7.031, 12.615, 5.944], [10.101, 11.51, 2.045], [8.773, 9.679, 11.084], [12.039, 9.162, 6.345], [1.853, 8.66, 11.905], [4.922, 13.304, 12.045], [7.206, 12.709, 11.849], [10.045, 1.163, 2.485], [6.967, 13.626, 1.349], [9.736, 11.53, 14.176], [1.319, 4.541, 4.871], [5.76, 7.218, 4.37], [9.549, 1.006, 13.137], [11.995, 13.746, 14.011], [2.906, 11.959, 4.61], [6.57, 9.121, 10.72], [11.508, 11.756, 9.706], [8.362, 3.578, 11.416], [4.82, 0.899, 13.046], [0.298, 3.221, 9.829], [0.082, 4.886, 0.329], [13.997, 1.322, 6.64], [9.129, 13.222, 5.145], [13.137, 1.977, 8.742], [2.578, 14.134, 5.368], [12.776, 2.811, 3.14], [10.165, 1.982, 6.184], [3.264, 7.41, 0.712], [7.294, 0.224, 9.571], [6.912, 3.124, 0.474], [3.735, 1.007, 1.788], [6.484, 5.741, 5.996], [8.405, 9.426, 6.887], [3.499, 3.32, 2.102], [12.462, 6.816, 2.995], [7.268, 5.695, 11.231], [10.0, 8.265, 5.616], [6.881, 10.355, 5.283], [5.26, 2.708, 11.491], [10.036, 8.084, 9.74], [5.012, 11.973, 3.483], [13.768, 12.302, 9.338], [13.495, 13.54, 3.221], [3.594, 7.365, 11.051], [2.601, 5.257, 11.71], [10.676, 4.406, 0.303], [3.53, 7.356, 5.331], [11.694, 8.171, 1.222], [14.355, 3.522, 12.657], [6.432, 10.32, 0.478], [12.18, 8.358, 10.539], [2.365, 5.976, 8.3], [2.738, 9.368, 13.992], [10.447, 13.253, 8.254], [0.776, 1.525, 13.423], [13.165, 11.601, 0.162], [12.643, 6.777, 12.278], [0.471, 3.504, 2.057], [1.455, 4.054, 7.381], [13.454, 0.848, 0.407], [6.511, 1.907, 4.29], [3.459, 3.516, 4.438], [11.381, 4.474, 9.132], [4.344, 11.099, 1.331], [6.425, 5.058, 1.959], [10.629, 4.16, 11.375], [4.426, 10.153, 7.62], [0.807, 12.192, 12.361], [9.594, 0.46, 9.691], [4.206, 4.227, 13.007], [0.328, 12.217, 1.645], [1.488, 7.213, 2.222], [9.327, 4.796, 3.965], [6.787, 7.101, 7.966], [6.469, 8.119, 14.17], [14.377, 13.932, 10.908], [6.876, 1.452, 7.495], [13.836, 12.192, 5.082], [5.794, 5.452, 9.465], [7.773, 6.776, 1.192], [2.183, 12.987, 13.9], [2.245, 8.653, 3.941], [4.585, 1.687, 7.827], [5.858, 10.942, 9.217], [0.489, 7.337, 8.809], [0.831, 9.234, 7.46]]}}, "run_times": ["melt and quench on a learned NEP in LAMMPS, and an anneal on PET-MAD-S 1.6, 6 runs (100 atoms): 959 to 1,429 s each on 4 vCPUs (AMD EPYC).", "r²SCAN+rVV10 relaxation in VASP, 6 runs (100 atoms): 1,354 to 2,696 s each on 16 vCPUs (AMD EPYC).", "a step, with no result, 4 runs: 105 to 142 s each on 16 vCPUs (AMD EPYC, Intel Xeon).", "r²SCAN+rVV10 elastic constants in VASP, 6 runs (100 atoms): 1,281 to 1,993 s each on 16 vCPUs (AMD EPYC).", "HSE06 levels in VASP, 4 runs (100 atoms): 279 to 1,751 s each on 16 vCPUs (AMD EPYC).", "r²SCAN optical spectrum in VASP, 4 runs (100 atoms): 432 to 1,238 s each on 16 vCPUs (AMD EPYC, Intel Xeon)."]}